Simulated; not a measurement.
{"formula": "Y5Zn2Sb", "space_group": "I4/mcm", "property": "Mössbauer parameters", "of": {"nucleus": "121Sb"}, "method": {"name": "r²SCAN", "program": "dft", "known_error": "In our tests its isomer shifts missed 16 measured ones by 0.5 mm/s on average, and its quadrupole couplings missed 83 measured ones of various elements, three of them Sb's, by 10% in the median."}, "notes": ["The parameters are for atoms at rest. Velocities are for the γ ray of 37.13 keV. The coupling is eQVzz, for the ground level's tabulated quadrupole moment Q of −543 mb (Stone, IAEA, INDC(NDS)-0833, 2021).", "The isomer shift is against InSb, from the density at the nucleus by a straight line that is fitted to the measured shifts of 16 sites. In our tests that line put InSb itself at +0.47 mm/s, and not at zero. How well it ranks similar crystals hasn't been tested.", "Spin–orbit coupling is left out, which can move the gradients at and beside Sb. In our tests it moved some heavy elements' by next to nothing, and Bi's in Bi₂Se₃ by over half."], "structure": {"cell": {"a": 8.083, "c": 12.848}, "sites": [["Y", "4c", 0, 0, 0], ["Y", "16l", 0.1558, 0.6558, 0.1434], ["Zn", "8h", 0.3643, 0.8643, 0], ["Sb", "4a", 0, 0, 0.25]], "relaxed_in": "r²SCAN", "starting_structure": "a calculated one from the Alexandria database"}, "values": {"sites": {"Sb": {"isomer_shift_mm_per_s": 1.73, "quadrupole_coupling_mm_per_s": 2.75, "Vzz_1e21_V_per_m2": -6.28, "asymmetry": 0, "Vzz_axis": "along c (towards a neighbouring Y)"}}}, "ground_state": {"method": "r²SCAN", "program": "dft", "energy_above_hull_meV_per_atom": 0, "magnetic_order": "none"}, "notes_on_the_results": {"notes": ["By Löwdin's projections, Sb's valence shell holds 1.52 s and 3.97 p electrons, of which the p orbital along the axis of Vzz holds 1.34 electrons, and the two across it 1.31 each on average. These counts move charge from anions to cations, so they compare only between sites with like neighbours, and to about 0.03 electron. In our tests an imbalance of under 0.2 electron followed the gradient poorly. In a few test crystals an s electron was worth about −19 mm/s of shift, and a p electron +1."]}, "run_times": {"this_property": ["r²SCAN single point with electric field gradients (16 atoms, 8×8×8 k-mesh): 17 s on 16 vCPUs (AMD EPYC).", "r²SCAN single point with electric field gradients (16 atoms, 6×6×6 k-mesh): 30 s on 4 vCPUs (AMD EPYC).", "r²SCAN single point (16 atoms, 6×6×6 k-mesh): 42 s on 4 vCPUs (AMD EPYC).", "Together these used 9.3 vCPU-minutes."]}}